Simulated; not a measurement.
{"formula": "Ti3Sb2(PO4)6", "space_group": "R3", "property": "Mössbauer parameters", "of": {"nucleus": "121Sb"}, "method": {"name": "r²SCAN", "program": "dft", "known_error": "In our tests its isomer shifts missed 16 measured ones by 0.5 mm/s on average, and its quadrupole couplings missed 83 measured ones of various elements, three of them Sb's, by 10% in the median."}, "notes": ["The parameters are for atoms at rest. Velocities are for the γ ray of 37.13 keV. The coupling is eQVzz, for the ground level's tabulated quadrupole moment Q of −543 mb (Stone, IAEA, INDC(NDS)-0833, 2021). A site's number counts its element's sites in the structure's order.", "The isomer shift is against InSb, from the density at the nucleus by a straight line that is fitted to the measured shifts of 16 sites. In our tests that line put InSb itself at +0.47 mm/s, and not at zero. How well it ranks similar crystals hasn't been tested.", "Spin–orbit coupling is left out, which can move the gradients at and beside Sb. In our tests it moved some heavy elements' by next to nothing, and Bi's in Bi₂Se₃ by over half.", "The remaining notes are on the crystal's structure and ground state.", "The gap in r²SCAN is typically 20 to 30% too narrow, by our tests."], "values": {"sites": {"Sb1": {"isomer_shift_mm_per_s": -9.38, "quadrupole_coupling_mm_per_s": 9.45, "Vzz_1e21_V_per_m2": -21.6, "asymmetry": 0, "Vzz_axis": "along c"}, "Sb2": {"isomer_shift_mm_per_s": -4.45, "quadrupole_coupling_mm_per_s": 12.52, "Vzz_1e21_V_per_m2": -28.6, "asymmetry": 0, "Vzz_axis": "along c"}}, "mean_isomer_shift_mm_per_s": -6.92}, "structure": {"cell": {"a": 8.398, "c": 22.856}, "sites": [["Ti", "3a", 0, 0, 0], ["Ti", "3a", 0, 0, 0.2062], ["Ti", "3a", 0, 0, 0.5249], ["Sb", "3a", 0, 0, 0.3751], ["Sb", "3a", 0, 0, 0.8193], ["P", "9b", -0.0024, 0.3554, 0.9469], ["P", "9b", 0.0156, 0.7242, 0.1049], ["O", "9b", 0.0008, 0.4543, 0.0015], ["O", "9b", 0.0162, 0.8365, 0.4447], ["O", "9b", 0.052, 0.833, 0.049], ["O", "9b", 0.0502, 0.8427, 0.158], ["O", "9b", 0.0718, 0.8494, 0.7713], ["O", "9b", 0.1546, 0.4748, 0.2312], ["O", "9b", 0.1817, 0.4565, 0.621], ["O", "9b", 0.1874, 0.4502, 0.9174]], "relaxed_in": "r²SCAN", "starting_structure": "a calculated one from the Alexandria database"}, "ground_state": {"method": "r²SCAN", "program": "dft", "energy_above_hull_meV_per_atom": 70, "magnetic_order": "none"}, "notes_on_the_results": {"notes": ["By Löwdin's projections, Sb1's valence shell holds 1.87 s and 1.53 p electrons, of which the p orbital along the axis of Vzz holds 0.60 electrons, and the two across it 0.46 each on average; Sb2's valence shell holds 1.75 s and 1.65 p electrons, of which the p orbital along the axis of Vzz holds 0.74 electrons, and the two across it 0.45 each on average. These counts move charge from anions to cations, so they compare only between sites with like neighbours, and to about 0.03 electron. In our tests such counts followed large changes of a gradient, but not always those of about 10%. In a few test crystals an s electron was worth about −19 mm/s of shift, and a p electron +1."]}, "run_times": {"this_property": ["r²SCAN single point with electric field gradients (35 atoms, 98 k-points): 20 s on 16 vCPUs (AMD EPYC).", "r²SCAN single point (35 atoms, 98 k-points): 25 s on 16 vCPUs (AMD EPYC).", "Together these used 12 vCPU-minutes."]}}